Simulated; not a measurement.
{"formula": "EuTl3", "space_group": "P6_3/mmc", "property": "orbital make-up of the electronic states", "method": {"name": "r²SCAN, with Löwdin's projections of the states", "program": "our DFT code", "known_error": "In our tests on 61 crystals, our DFT code and VASP agreed within 0.05 eV on a centre and 1 point on a share nine times in ten, but another choice of orbitals often changes a share by 10 to 60% of itself, and typically moves a centre by 0.1 eV, or by 0.3 for an early metal's d and 0.7 for a metal's p."}, "notes": ["Our DFT code projects the states on free atoms' orbitals, made orthogonal by Löwdin's method, and our own script averages over energy, so counts and shares are approximate.", "A shell's centre is the mean energy of the middle 80% of its filled states, over all its element's atoms, and its marks are the means around their 10% and 90% points. Its count includes its share of the bonds, so a formally empty shell has one too.", "Energies are from the Fermi level, and states are counted down to −12 eV, or −17 for Eu 5d, Tl 6s and Tl 6p. A shell may have gaps between its marks, so its centre is a mean and needn't be a level. Weight in a distant band can pull a mark far out, and the centre too.", "Densities of states are of both spins, and are converged to about 5%, except beside narrow peaks and in dips. Those at the Fermi level are averaged over about 0.1 eV, so beside a steep edge they take in its tail.", "The rest of the states lies in shells that aren't named, such as most elements' outer s, or in no orbital, as between the atoms. Most metals' empty p shells aren't projected on, so their neighbours' counts and shares take in part of that weight.", "The d shell of Eu is wide enough to take in part of the neighbours' states, so its weight in the filled states and at the Fermi level can be too high.", "These states are calculated without spin–orbit coupling, which would split Eu 4f and Tl 6p.", "The remaining notes are on the crystal's structure and ground state.", "A real form can lie above another if it is made at high pressure or temperature. DFT can also misrank two forms, as r²SCAN puts rutile above anatase, and hcp Co above bcc.", "r²SCAN puts Eu's filled 4f levels too high, which narrows the gap of a compound of divalent Eu or closes it, and its volume can be 5% too small.", "r²SCAN can choose the wrong magnetic order in a metal."], "caution": "The crystal's structure or ground state is in some doubt; see the notes after the results.", "structure": {"cell": {"a": 7.062, "c": 5.314}, "sites": [["Eu", "2c", "1/3", "2/3", 0.25], ["Tl", "6h", 0.838, 0.676, 0.25]], "relaxed_in": "r²SCAN", "starting_structure": "a calculated one from the Materials Project"}, "values": {"filled_shells": {"Eu 5d": {"electrons_per_atom": 1.7, "centre_eV": -2.96, "lower_mark_eV": -8.2, "upper_mark_eV": -0.3}, "Eu 4f": {"electrons_per_atom": 6.9, "centre_eV": -0.49, "lower_mark_eV": -0.6, "upper_mark_eV": -0.4}, "Tl 6s": {"electrons_per_atom": 1.4, "centre_eV": -6.22, "lower_mark_eV": -8.8, "upper_mark_eV": -3.3}, "Tl 6p": {"electrons_per_atom": 1.7, "centre_eV": -2.56, "lower_mark_eV": -7.8, "upper_mark_eV": -0.4}}, "states_at_the_fermi_level_per_eV_per_atom": 0.68, "mean_states_per_eV_per_atom_in_ranges_from_the_fermi_level": {"−1.5 to 0 eV": 1.68, "−0.3 to 0 eV": 0.72, "0 to 0.3 eV": 0.63, "0 to 1.5 eV": 0.49}, "shares_at_the_fermi_level_percent": {"Tl 6p": 52, "Eu 5d": 23, "Eu 4f": 14, "Tl 6s": 9, "the rest": 3}, "states_at_the_fermi_level_per_eV_per_atom_of_its_element": {"Eu 5d": 0.61, "Eu 4f": 0.38, "Tl 6s": 0.08, "Tl 6p": 0.47}}, "ground_state": {"method": "r²SCAN", "program": "our DFT code", "energy_above_hull_meV_per_atom": 8, "magnetic_order": "antiferromagnetic"}, "notes_on_the_results": {"notes": ["Within 1.5 eV of the Fermi level the density of states, per eV and atom and averaged over about 0.1 eV, is highest (7.64) at −0.50 eV. It stays above half of that from −0.58 to −0.38 eV. Within 1.5 eV of the Fermi level it is lowest (0.30) at +0.55 eV.", "The remaining notes are on the crystal's structure and ground state.", "The crystal lies 8 meV per atom above another structure of this formula, one from the Materials Project in space group Pm-3m.", "In its magnetic order, a distortion strains the crystal by up to 0.2% and shifts atoms by up to 0.01 Å, which is averaged out in the structure that is given."]}, "run_times": {"this_property": ["Our DFT code, r²SCAN single point with density of states (16 atoms, 105 k-points, 780-point k-mesh for the density of states, spin-polarised): 82 s on 16 vCPUs (AMD EPYC)."]}}